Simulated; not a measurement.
{"material": "Al0.67Sc0.33N with P on 4.17% of the anion sites, stress-free", "series": ["Wurtzites with 2 P on anion sites, in a cell of 48 formula units, stress-free: the host changes", "Al0.67Sc0.33N with n P on anion sites, in a cell of 48 formula units, stress-free: the number n changes"], "method": "Plane-wave PAW DFT in our DFT code, with static nuclei, in a neutral periodic cell of 48 formula units, Al32Sc16P2N46. Structures were searched with the learned potential PET-MAD, which also proposed the steps, and relaxed on r²SCAN+rVV10's forces at the k-point (¼, ¼, ¼). Values in r²SCAN, PBEsol and LDA are each relaxed again in that functional, on its own lattice, and HSE06's are single points on the r²SCAN+rVV10 structures. Energies, gaps and charges are taken on four k-points that include Γ, after a search for lower electronic states, which also tries spin in the main method, and in the others if the gap is narrow. A gap is between the last filled and the first empty level there, a defect's included. The smooth cutoff is centred at 570 eV, or 510 eV in HSE06. The cell's size and c/a are free, and it keeps its hexagonal or cubic shape. The cations are in one fixed quasi-random arrangement. Coordinations are Hoppe's effective ones, with their weighted bond lengths. PET-MAD tried each compensating vacancy or guest anion on each site in turn, separately in each stress-free phase. The layered structure is the wurtzite's own cell, relaxed with each column's mean buckling held at zero, so it needn't be a minimum. Rock salt and zinc blende have a quasi-random arrangement of their own. Two cells' levels are lined up by the mean electrostatic potential at their N atoms. There is no vibrational, surface or interface energy.", "known_errors": ["The checks against measurements give mean differences, for r²SCAN+rVV10 unless another method is named. Our marks were set beforehand. A value's is in brackets, and changes between compositions or stresses have to be within 50% of their size, with 80% going the right way.", "The lattice constant a, against AlScN and GaScN films: 0.8% off on 13 values (mark 1%); the changes are 31% off; 9 of 9 go the right way. This met our marks.", "The ratio c/a, against AlScN, AlBN, GaScN and ZnMgO films: 0.9% off on 20 values (mark 1.5%); the changes are 33% off; 12 of 12 go the right way. This met our marks.", "The HSE06 gap, against AlScN, AlBN, AlYN and ZnMgO films: 12% off on 13 values (mark 10%); the changes are 39% off; 7 of 8 go the right way. This missed our marks.", "The dopant's share past which rock salt is lower than wurtzite, against where it first appears in films: 33% off on 4 values (mark 25%). This missed our marks. It's 49% against 35 to 40% in AlScN, 37% against 58% in ZnMgO, and 19% against 30% in AlCrN.", "Other dopants weren't checked, nor the effects of vacancies or strain.", "VASP's r²SCAN+rVV10 differs by 1% on 7 energies (of 339 meV per formula unit on average).", "In undoped crystals, on 33 energies (of 350 meV per formula unit on average), the differences from the RPA are 3% for r²SCAN+rVV10, 5% for r²SCAN, 9% for PBEsol, 6% for LDA and 4% for HSE06.", "A doped cell's stress-free phases are searched twice, the second time harder. So a lower form may remain.", "Another quasi-random arrangement of the dopants changed 36 energies between phases by 5% on average, and 27 meV per formula unit at most."], "energy_over_the_wurtzite_phase_meV_per_formula_unit": {"layered hexagonal (held flat)": {"r²SCAN+rVV10": 148.7, "r²SCAN": 159.3, "PBEsol": 108.8, "LDA": 99.7, "HSE06": 149.2, "methods_agree_on_the_sign": "yes"}, "rock salt": {"r²SCAN+rVV10": 179.9, "r²SCAN": 223.5, "PBEsol": 98.3, "LDA": 79.1, "HSE06": 187.9, "methods_agree_on_the_sign": "yes"}, "zinc blende": {"r²SCAN+rVV10": 103.2, "r²SCAN": 101.5, "PBEsol": 98.6, "LDA": 103.7, "HSE06": 104.7, "methods_agree_on_the_sign": "yes"}}, "lowest_of_these": {"r²SCAN+rVV10": "wurtzite", "r²SCAN": "wurtzite", "PBEsol": "wurtzite", "LDA": "wurtzite", "HSE06": "wurtzite"}, "changes": {"from": "AlN with Sc on 33.3% of the cation sites, stress-free", "the layered hexagonal (held flat) phase's energy over the wurtzite phase's, in meV per formula unit": {"r²SCAN+rVV10": 73.1, "r²SCAN": 73.0, "PBEsol": 68.1, "LDA": 68.7, "HSE06": 75.1, "methods_agree_on_the_sign": "yes"}, "the rock salt phase's energy over the wurtzite phase's, in meV per formula unit": {"r²SCAN+rVV10": 78.0, "r²SCAN": 76.1, "PBEsol": 71.9, "LDA": 75.8, "HSE06": 78.9, "methods_agree_on_the_sign": "yes"}, "the zinc blende phase's energy over the wurtzite phase's, in meV per formula unit": {"r²SCAN+rVV10": -0.4, "r²SCAN": -0.6, "PBEsol": -0.3, "LDA": 0.5, "HSE06": -2.2, "methods_agree_on_the_sign": "too close to tell"}, "the wurtzite phase's gap, in eV": {"r²SCAN+rVV10": -1.06, "r²SCAN": -1.08, "PBEsol": -0.98, "LDA": -1.03, "HSE06": -1.23, "methods_agree_on_the_sign": "yes"}, "the wurtzite phase's last filled and first empty levels, in eV": {"HSE06": [0.9, -0.33]}}, "phases": {"wurtzite": {"search": "PET-MAD relaxed 171 starts, of which 171 kept this phase, and r²SCAN+rVV10 refined 13.", "r²SCAN+rVV10": {"a_A": 3.287, "c_A": 5.056, "c_over_a": 1.538, "mean_u": 0.3935, "least_and_most_buckling_of_a_column_A": [0.05, 0.67], "volume_per_cation_site_A3": 23.66, "by_element": {"Al": {"coordination": 3.9, "bond_A": 1.91, "bader_charge_e": 2.48}, "Sc": {"coordination": 3.9, "bond_A": 2.094, "bader_charge_e": 1.88}, "N": {"coordination": 3.8, "bond_A": 1.948, "bader_charge_e": -2.29}, "P": {"coordination": 4.6, "bond_A": 2.374, "bader_charge_e": -2.09}}}, "r²SCAN": {"a_A": 3.291, "c_A": 5.07}, "PBEsol": {"a_A": 3.291, "c_A": 5.045}, "LDA": {"a_A": 3.266, "c_A": 4.995}, "gap_eV": {"r²SCAN+rVV10": 2.64, "r²SCAN": 2.67, "PBEsol": 2.21, "LDA": 2.11, "HSE06": 3.35}, "lowest_sites_found": [{"what": "P", "bonded_sites": ["Al", "Al", "Al", "Sc"]}, {"what": "P", "bonded_sites": ["Al", "Al", "Sc", "Sc"]}]}, "layered hexagonal (held flat)": {"r²SCAN+rVV10": {"a_A": 3.475, "c_A": 4.292, "c_over_a": 1.235, "mean_u": 0.5, "least_and_most_buckling_of_a_column_A": [0.0, 0.0], "volume_per_cation_site_A3": 22.44, "by_element": {"Al": {"coordination": 4.4, "bond_A": 1.976, "bader_charge_e": 2.5}, "Sc": {"coordination": 4.7, "bond_A": 2.133, "bader_charge_e": 1.86}, "N": {"coordination": 4.5, "bond_A": 2.014, "bader_charge_e": -2.3}, "P": {"coordination": 4.9, "bond_A": 2.384, "bader_charge_e": -1.99}}}, "r²SCAN": {"a_A": 3.479, "c_A": 4.3}, "PBEsol": {"a_A": 3.482, "c_A": 4.273}, "LDA": {"a_A": 3.455, "c_A": 4.231}, "gap_eV": {"r²SCAN+rVV10": 1.78, "r²SCAN": 1.8, "PBEsol": 1.4, "LDA": 1.33, "HSE06": 2.55}, "last_filled_and_first_empty_levels'_shifts_from_the_wurtzite_phase_eV": {"HSE06": [0.53, -0.27]}}, "rock salt": {"search": "PET-MAD relaxed 171 starts, of which 171 kept this phase, and r²SCAN+rVV10 refined 18.", "r²SCAN+rVV10": {"a_A": 4.265, "volume_per_cation_site_A3": 19.4, "by_element": {"Al": {"coordination": 5.4, "bond_A": 2.061, "bader_charge_e": 2.51}, "Sc": {"coordination": 5.8, "bond_A": 2.183, "bader_charge_e": 1.89}, "N": {"coordination": 5.6, "bond_A": 2.094, "bader_charge_e": -2.31}, "P": {"coordination": 5.9, "bond_A": 2.337, "bader_charge_e": -2.31}}}, "r²SCAN": {"a_A": 4.272}, "PBEsol": {"a_A": 4.261}, "LDA": {"a_A": 4.226}, "gap_eV": {"r²SCAN+rVV10": 1.29, "r²SCAN": 1.33, "PBEsol": 0.81, "LDA": 0.7, "HSE06": 1.95}, "last_filled_and_first_empty_levels'_shifts_from_the_wurtzite_phase_eV": {"HSE06": [0.86, -0.54]}, "lowest_sites_found": [{"what": "P", "bonded_sites": ["Al", "Al", "Al", "Al", "Sc", "Sc"]}, {"what": "P", "bonded_sites": ["Al", "Al", "Al", "Al", "Al", "Al"]}]}, "zinc blende": {"search": "PET-MAD relaxed 171 starts, of which 171 kept this phase, and r²SCAN+rVV10 refined 16.", "r²SCAN+rVV10": {"a_A": 4.574, "volume_per_cation_site_A3": 23.92, "by_element": {"Al": {"coordination": 3.8, "bond_A": 1.915, "bader_charge_e": 2.47}, "Sc": {"coordination": 4.0, "bond_A": 2.085, "bader_charge_e": 1.88}, "N": {"coordination": 3.8, "bond_A": 1.953, "bader_charge_e": -2.27}, "P": {"coordination": 4.0, "bond_A": 2.274, "bader_charge_e": -2.33}}}, "r²SCAN": {"a_A": 4.58}, "PBEsol": {"a_A": 4.575}, "LDA": {"a_A": 4.537}, "gap_eV": {"r²SCAN+rVV10": 2.55, "r²SCAN": 2.58, "PBEsol": 2.11, "LDA": 2.08, "HSE06": 3.16}, "last_filled_and_first_empty_levels'_shifts_from_the_wurtzite_phase_eV": {"HSE06": [-0.27, -0.46]}, "lowest_sites_found": [{"what": "P", "bonded_sites": ["Al", "Al", "Al", "Al"]}, {"what": "P", "bonded_sites": ["Al", "Al", "Al", "Al"]}]}}, "r²SCAN+rVV10_structure_of_the_wurtzite_phase": {"cell_A": [[9.861, 0.0, 0.0], [0.0, 11.387, 0.0], [0.0, 0.0, 10.113]], "fractional_positions": {"Al": "0.9959 0.0098 0.0033; 0.1635 0.2473 0.0004; 0.9969 0.1617 0.2518; 0.9931 0.0070 0.5046; 0.1481 0.2584 0.5019; 0.9933 0.1696 0.7536; 0.1582 0.4181 0.7554; 0.9901 0.6686 0.2621; 0.1365 0.9133 0.2565; 0.9889 0.4969 0.5114; 0.9902 0.6645 0.7486; 0.1280 0.9076 0.7577; 0.3309 0.1955 0.2651; 0.5087 0.4137 0.2591; 0.5134 0.2534 0.4997; 0.3387 0.4969 0.0074; 0.5086 0.7411 0.0011; 0.5363 0.9051 0.2625; 0.5166 0.7478 0.5076; 0.5380 0.8965 0.7522; 0.8307 0.2448 0.9998; 0.6698 0.1615 0.2597; 0.6759 0.9980 0.5047; 0.8322 0.2477 0.5067; 0.6731 0.1642 0.7485; 0.8311 0.4095 0.7519; 0.6618 0.4940 0.0004; 0.8389 0.9205 0.2612; 0.6779 0.5007 0.5076; 0.8304 0.7510 0.5090; 0.6781 0.6614 0.7543; 0.8369 0.9219 0.7490", "Sc": "0.1572 0.4196 0.2410; 0.9919 0.4969 0.9862; 0.1591 0.7508 0.0060; 0.1581 0.7537 0.4943; 0.3338 0.9954 0.9494; 0.4982 0.2515 0.0022; 0.3375 0.0031 0.4539; 0.3276 0.1909 0.7274; 0.5074 0.4222 0.7437; 0.3418 0.6739 0.2459; 0.3316 0.4952 0.4908; 0.3329 0.6720 0.7481; 0.6712 0.0005 0.0018; 0.8305 0.4081 0.2501; 0.8320 0.7566 0.9943; 0.6783 0.6617 0.2498", "N": "0.9919 0.0031 0.1931; 0.1597 0.2417 0.1917; 0.9933 0.1680 0.4426; 0.1430 0.4171 0.4460; 0.9914 0.0072 0.6922; 0.1382 0.2629 0.6890; 0.9980 0.1716 0.9439; 0.1778 0.4116 0.9510; 0.9879 0.5160 0.1903; 0.1497 0.7517 0.2181; 0.9803 0.6569 0.4517; 0.1441 0.9277 0.4397; 0.9936 0.4988 0.7072; 0.1441 0.7504 0.7027; 0.9956 0.6665 0.9330; 0.1426 0.9214 0.9417; 0.5053 0.2515 0.2136; 0.3291 0.1963 0.4559; 0.5213 0.4152 0.4507; 0.5216 0.2487 0.6870; 0.3210 0.1768 0.9320; 0.4977 0.4252 0.9479; 0.3469 0.4919 0.2047; 0.5171 0.7574 0.1873; 0.3490 0.6764 0.4560; 0.5284 0.9054 0.4469; 0.3176 0.4944 0.6959; 0.5248 0.7415 0.6938; 0.3415 0.6611 0.9644; 0.5173 0.8939 0.9348; 0.6796 0.0004 0.2095; 0.8321 0.2326 0.1894; 0.6710 0.1626 0.4486; 0.8324 0.4109 0.4583; 0.6770 0.9995 0.6949; 0.8326 0.2472 0.6950; 0.6728 0.1703 0.9355; 0.8152 0.4039 0.9425; 0.6583 0.4895 0.1876; 0.8459 0.7632 0.2016; 0.6743 0.6629 0.4555; 0.8377 0.9163 0.4516; 0.6871 0.5056 0.6938; 0.8328 0.7548 0.7017; 0.6627 0.6533 0.9447; 0.8461 0.9293 0.9343", "P": "0.3410 0.0011 0.1993; 0.3350 0.9776 0.6949"}}, "run_times": ["one phase's search with PET-MAD, and its r²SCAN+rVV10 relaxations in our DFT code, 6 runs (96 atoms): 508 to 1,775 s each on 8 vCPUs (AMD EPYC 9755, Intel Xeon).", "one route's r²SCAN+rVV10 relaxations and elastic bands in our DFT code, with starts and steps from PET-MAD (96 atoms): 1,166 s on 8 vCPUs (AMD EPYC 9755).", "r²SCAN+rVV10 single points in our DFT code, with a search for lower electronic states and Bader charges (96 atoms): 638 s on 8 vCPUs (AMD EPYC 9755).", "the phases, bands and saddle relaxed again in r²SCAN, in our DFT code, with steps from PET-MAD (96 atoms): 434 s on 8 vCPUs (AMD EPYC 9755).", "r²SCAN single points in our DFT code, with a search for lower electronic states (96 atoms): 321 s on 8 vCPUs (AMD EPYC 9755).", "the phases, bands and saddle relaxed again in PBEsol, in our DFT code, with steps from PET-MAD (96 atoms): 379 s on 8 vCPUs (AMD EPYC 9755).", "PBEsol single points in our DFT code, with a search for lower electronic states (96 atoms): 107 s on 8 vCPUs (AMD EPYC 9755).", "the phases, bands and saddle relaxed again in LDA, in our DFT code, with steps from PET-MAD (96 atoms): 560 s on 8 vCPUs (AMD EPYC 9755).", "LDA single points in our DFT code, with a search for lower electronic states (96 atoms): 72 s on 8 vCPUs (AMD EPYC 9755).", "HSE06 single points in our DFT code, with a search for lower electronic states (96 atoms): 50 s on one H100."]}